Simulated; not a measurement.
{"formula": "YAu3Al", "space_group": "P2_1/m", "property": "Mössbauer parameters", "of": {"nucleus": "197Au"}, "method": {"name": "r²SCAN", "program": "dft", "known_error": "Those of linear gold(I) were 11 to 38% too small, and those of square-planar gold(III) up to 1.9 mm/s off, most of all where the measured one is near zero."}, "notes": ["Spin–orbit coupling is left out, which can move the gradients at and beside Au. In our tests it moved some heavy elements' by next to nothing, and Bi's in Bi₂Se₃ by over half.", "Where the asymmetry is near 1, the signs and Vzz's axis say little.", "The line was fitted to shifts from −1.47 to +2.45 mm/s, so one outside that range may be further off."], "caution": "Some of these results are doubtful; see the notes after them.", "structure": {"cell": {"a": 6.568, "b": 4.383, "c": 6.978, "beta": 105.37}, "sites": [["Y", "2e", 0.1938, 0.25, 0.1905], ["Au", "2e", 0.0987, 0.25, 0.7366], ["Au", "2e", 0.4803, 0.25, 0.6255], ["Au", "2e", 0.6522, 0.25, 0.0467], ["Al", "2e", 0.7785, 0.25, 0.4366]], "relaxed_in": "r²SCAN", "starting_structure": "a calculated one from the Alexandria database"}, "values": {"sites": {"Au1": {"isomer_shift_mm_per_s": null, "quadrupole_splitting_mm_per_s": 1.26, "Vzz_1e21_V_per_m2": 11.2, "asymmetry": 0.58, "Vzz_axis": "at 17° to its shortest bond (to Al)"}, "Au2": {"isomer_shift_mm_per_s": null, "quadrupole_splitting_mm_per_s": 0.3, "Vzz_1e21_V_per_m2": 2.8, "asymmetry": 0.08, "Vzz_axis": "at 68° to its shortest bond (to Al)"}, "Au3": {"isomer_shift_mm_per_s": null, "quadrupole_splitting_mm_per_s": 2.02, "Vzz_1e21_V_per_m2": 16.9, "asymmetry": 0.89, "Vzz_axis": "at 61° to its shortest bond (to Al)"}}}, "ground_state": {"method": "r²SCAN", "program": "dft", "energy_above_hull_meV_per_atom": 24, "magnetic_order": "none"}, "notes_on_the_results": {"notes": ["The parameters are for atoms at rest. Velocities are for the γ ray of 77.3 keV. The splitting has the sign of eQVzz, for the ground level's tabulated quadrupole moment Q of +547 mb (Stone, IAEA, INDC(NDS)-0833, 2021). A site's number counts its element's sites in the structure's order.", "At Au1 the isomer shift comes out as +5.19 mm/s.", "At Au2 the isomer shift comes out as +3.40 mm/s.", "At Au2, a coarser mesh of k-points changes the quadrupole splitting by 0.02 mm/s.", "At Au3 the isomer shift comes out as +3.41 mm/s.", "By Löwdin's projections in the DFT code, Au1's d orbitals hold 9.59 electrons, and dxy + dx²−y² − (dxz + dyz)/2 − dz² is +0.01, with z along the axis of Vzz; Au2's d orbitals hold 9.63 electrons, and dxy + dx²−y² − (dxz + dyz)/2 − dz² is +0.01, with z along the axis of Vzz; Au3's d orbitals hold 9.66 electrons, and dxy + dx²−y² − (dxz + dyz)/2 − dz² is −0.01, with z along the axis of Vzz. These counts move charge from anions to cations, so they compare only between sites with like neighbours, and to about 0.03 electron. A positive imbalance makes Vzz more positive, but uneven p orbitals, which aren't counted, often outweigh it.", "The isomer shift is against a source in Pt, from the density at the nucleus by a straight line that is fitted to the measured shifts of 12 sites. It misses those by nearly a fifth of their range, so the shift isn't given as a value."]}, "run_times": {"this_property": ["r²SCAN single point with electric field gradients (10 atoms, 2,100 k-points): 54 s on 16 vCPUs (Intel Xeon).", "r²SCAN single point with electric field gradients on a coarser k-mesh as a check (10 atoms, 972 k-points): 67 s on 4 vCPUs (Intel Xeon).", "r²SCAN single point (10 atoms, 448 k-points): 12 s on 16 vCPUs (AMD EPYC).", "Together these used 22 vCPU-minutes."]}}